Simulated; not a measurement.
{"formula": "As2Te3O11", "space_group": "P-1", "property": "electric field gradients and quadrupole couplings", "method": {"name": "r²SCAN+rVV10", "program": "dft", "known_error": "In our tests on 74 crystals, 83 quadrupole couplings of various elements lay typically 10% from the measured ones, and within 25% four times in five, though small ones can be far off."}, "notes": ["The gradients are for atoms at rest. Vzz is the tensor's principal value of largest size. A coupling is the size of eQVzz/h, for the isotope's tabulated quadrupole moment Q (Stone, IAEA, INDC(NDS)-0833, 2021). A site's number counts its element's sites in the structure's order.", "Spin–orbit coupling is left out, which can move the gradients at and beside Te. In our tests it moved some heavy elements' by next to nothing, and Bi's in Bi₂Se₃ by over half.", "The remaining notes are on the crystal's structure and ground state.", "The gap in r²SCAN+rVV10 is typically 20 to 30% too narrow, by our tests."], "caution": "Some of these results are doubtful; see the notes after them.", "structure": {"cell": {"a": 6.539, "b": 7.63, "c": 10.301, "alpha": 68.09, "beta": 82.15, "gamma": 77}, "sites": [["As", "2i", 0.1869, 0.096, 0.1122], ["As", "2i", 0.3082, 0.3871, 0.3912], ["Te", "2i", 0.1843, 0.7559, 0.5182], ["Te", "2i", 0.2721, 0.6022, 0.8474], ["Te", "2i", 0.2888, 0.0445, 0.7941], ["O", "2i", 0.0308, 0.9323, 0.1516], ["O", "2i", 0.0543, 0.3113, 0.1167], ["O", "2i", 0.153, 0.2222, 0.4419], ["O", "2i", 0.1684, 0.5978, 0.4031], ["O", "2i", 0.2059, 0.5322, 0.6834], ["O", "2i", 0.2416, 0.8473, 0.6893], ["O", "2i", 0.2996, 0.1491, 0.9454], ["O", "2i", 0.3298, 0.7923, 0.9303], ["O", "2i", 0.3756, 0.9963, 0.2284], ["O", "2i", 0.4086, 0.4332, 0.2249], ["O", "2i", 0.4952, 0.2972, 0.5115]], "relaxed_in": "r²SCAN+rVV10", "starting_structure": "a calculated one from the Materials Project"}, "values": {"sites": {"As1": {"Vzz_1e21_V_per_m2": -3.64, "asymmetry": 0.67, "Vzz_axis": "at 22° to its shortest bond (to O)", "isotope": "75As", "quadrupole_coupling_size_MHz": 27.3, "highest_NQR_line_MHz": 14.7}, "As2": {"Vzz_1e21_V_per_m2": -4.54, "asymmetry": 0.96, "Vzz_axis": "at 28° to its shortest bond (to O)", "isotope": "75As", "quadrupole_coupling_size_MHz": 34.2, "highest_NQR_line_MHz": 19.5}, "Te1": {"Vzz_1e21_V_per_m2": -56.3, "asymmetry": 0.04}, "Te2": {"Vzz_1e21_V_per_m2": -49.2, "asymmetry": 0.39}, "Te3": {"Vzz_1e21_V_per_m2": -57.9, "asymmetry": 0.05}, "O1": {"Vzz_1e21_V_per_m2": 14.6, "asymmetry": 0.42, "isotope": "17O", "quadrupole_coupling_size_MHz": 9.06, "highest_NQR_line_MHz": 2.63}, "O2": {"Vzz_1e21_V_per_m2": 14.4, "asymmetry": 0.46, "isotope": "17O", "quadrupole_coupling_size_MHz": 8.94, "highest_NQR_line_MHz": 2.58}, "O3": {"Vzz_1e21_V_per_m2": 14.2, "asymmetry": 0.31, "isotope": "17O", "quadrupole_coupling_size_MHz": 8.81, "highest_NQR_line_MHz": 2.59}, "O4": {"Vzz_1e21_V_per_m2": 14.9, "asymmetry": 0.45, "isotope": "17O", "quadrupole_coupling_size_MHz": 9.24, "highest_NQR_line_MHz": 2.67}, "O5": {"Vzz_1e21_V_per_m2": 12.1, "asymmetry": 0.75, "isotope": "17O", "quadrupole_coupling_size_MHz": 7.47, "highest_NQR_line_MHz": 2.06}, "O6": {"Vzz_1e21_V_per_m2": -10.4, "asymmetry": 0.47, "isotope": "17O", "quadrupole_coupling_size_MHz": 6.43, "highest_NQR_line_MHz": 1.85}, "O7": {"Vzz_1e21_V_per_m2": 14.5, "asymmetry": 0.51, "isotope": "17O", "quadrupole_coupling_size_MHz": 8.96, "highest_NQR_line_MHz": 2.57}, "O8": {"Vzz_1e21_V_per_m2": 12.0, "asymmetry": 0.72, "isotope": "17O", "quadrupole_coupling_size_MHz": 7.43, "highest_NQR_line_MHz": 2.06}, "O9": {"Vzz_1e21_V_per_m2": 14.3, "asymmetry": 0.36, "isotope": "17O", "quadrupole_coupling_size_MHz": 8.87, "highest_NQR_line_MHz": 2.6}, "O10": {"Vzz_1e21_V_per_m2": 14.8, "asymmetry": 0.46, "isotope": "17O", "quadrupole_coupling_size_MHz": 9.15, "highest_NQR_line_MHz": 2.64}, "O11": {"Vzz_1e21_V_per_m2": 14.0, "asymmetry": 0.48, "isotope": "17O", "quadrupole_coupling_size_MHz": 8.69, "highest_NQR_line_MHz": 2.5}}}, "ground_state": {"method": "r²SCAN+rVV10", "program": "dft", "energy_above_hull_meV_per_atom": 0, "magnetic_order": "none"}, "notes_on_the_results": {"notes": ["By Löwdin's projections, As1's p orbital along the axis of Vzz holds 0.66 electrons, and the two across it 0.65 each on average; As2's p orbital along the axis of Vzz holds 0.66 electrons, and the two across it 0.65 each on average. These counts move charge from anions to cations, so they compare only between sites with like neighbours, and to about 0.03 electron. In our tests an imbalance of under 0.2 electron followed the gradient poorly.", "Where the asymmetry is near 1, Vzz's sign and axis say little."]}, "run_times": {"this_property": ["r²SCAN+rVV10 single point with electric field gradients (32 atoms, 90 k-points): 19 s on 16 vCPUs (AMD EPYC).", "r²SCAN+rVV10 single point (32 atoms, 90 k-points): 45 s on 16 vCPUs (AMD EPYC).", "Together these used 17 vCPU-minutes."]}}